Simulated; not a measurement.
{"formula": "Sc2Te3", "space_group": "Fddd", "property": "spin–orbit splittings at the band edges", "method": {"name": "r²SCAN with spin–orbit coupling", "program": "dft", "known_error": "In our tests on 11 semiconductors with no atom heavier than tellurium, r²SCAN's split-off energies were typically 5% under the measured ones (in Carrier and Wei, arXiv:cond-mat/0403409), while its gaps are usually too narrow, and its spin splittings have had only one test against measurement (Sakano et al., arXiv:1205.3005)."}, "notes": ["The bands, and so the gap, were made self-consistent with spin–orbit coupling, with no atom moved.", "The remaining notes are on the crystal's structure and ground state.", "With spin–orbit coupling a gap in r²SCAN+rVV10 is usually too narrow, so it needn't be nearer the real one than the gap without."], "caution": "The crystal's structure or ground state is in some doubt; see the notes after the results.", "structure": {"origin_choice": 2, "cell": {"a": 8.255, "b": 11.661, "c": 24.681}, "sites": [["Sc", "16g", 0.125, 0.125, 0.0428], ["Sc", "16g", 0.125, 0.125, 0.3746], ["Te", "16e", 0.378, 0.125, 0.125], ["Te", "32h", 0.1247, 0.3749, 0.5419]], "relaxed_in": "r²SCAN+rVV10", "starting_structure": "a measured one from the Crystallography Open Database"}, "values": {"r²SCAN_gap_without_the_coupling_eV": 0.26, "r²SCAN_gap_with_the_coupling_eV": 0.0}, "ground_state": {"method": "r²SCAN+rVV10", "program": "dft", "energy_above_hull_meV_per_atom": 0, "magnetic_order": "none"}, "notes_on_the_results": {"notes": ["With the coupling any gap is under 0.05 eV in this functional, so there are no band edges to tell of.", "HSE06 with the coupling keeps a gap, of 0.25 eV.", "The remaining notes are on the crystal's structure and ground state.", "In r²SCAN+rVV10, a gap as narrow as this crystal's is often half the real one, or less."]}, "run_times": {"this_property": ["r²SCAN single point (20 atoms, 25 k-points): 12 s on 4 vCPUs (AMD EPYC).", "r²SCAN single point (20 atoms, 96 k-points): 12 s on 16 vCPUs (AMD EPYC).", "r²SCAN single point with band energies, 2 runs (20 atoms, 48 k-points): 14 s (bands at 18 k-points) and 26 s (bands at 63 k-points) on 16 vCPUs (AMD EPYC).", "r²SCAN+SOC single point with band energies (20 atoms, 32 k-points, with a search for the band edges over many further k-points): 42 s on 16 vCPUs (AMD EPYC).", "Together these used 26 vCPU-minutes."]}}